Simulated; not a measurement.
{"formula": "Ag4Au", "space_group": "C2/m", "property": "relaxed structure and formation energy", "method": {"name": "r²SCAN", "program": "dft", "known_error": "On alloys and other crystals with few anions or none in our tests, it missed measured formation enthalpies by 0.05 eV per atom and volumes by 1.5% on average. Its competing phases and elements may have used one too. Put on one zero, their energies agreed within 0.13 meV per atom in nine of ten, but about one magnetic run in fifty ended in another state."}, "notes": ["A learned potential took the relaxation's first steps, and DFT finished it. No distortion of lower symmetry was looked for, except any that an order of spins or orbitals brings, so the crystal may be unstable against one.", "The values with spin–orbit coupling rest on a further run, with no atom moved. All the others leave it out.", "The hull is built from a list of measured and predicted phases of these elements, in the same method. Most of those were relaxed by a learned potential and then loosely by DFT, which in a few left the potential's cell as it was.", "In our tests the cohesive energies of 22 transition metals missed by 0.4 eV per atom on average, and a compound carries its elements' errors in proportion.", "The states at the Fermi level are averaged over about 0.1 eV.", "A label such as Ag1 counts that element's sites, in the structure's order.", "The formation energy is relative to fcc Ag and fcc Au."], "values": {"formation_energy_eV_per_atom": -0.04, "energy_above_hull_meV_per_atom": 8, "cohesive_energy_eV_per_atom": 3.02, "band_gap_eV": 0.0, "states_at_fermi_level_per_eV_per_atom": 0.25, "unenhanced_sommerfeld_coefficient_mJ_per_K2_per_mol_of_atoms": 0.58, "density_g_per_cm3": 12.05, "volume_Å3_per_atom": 17.32, "magnetic_order": "none", "formation_energy_with_spin_orbit_eV_per_atom": -0.039, "band_gap_with_spin_orbit_eV": 0.0, "states_at_fermi_level_with_spin_orbit_per_eV_per_atom": 0.25, "dimensions_of_bonding": 3, "is_polar": false, "nearest_neighbours_Å": {"Ag–Ag": 2.89, "Ag–Au": 2.9}, "neighbours": {"Ag1": "9 Ag at 2.89 to 2.92 Å and 3 Au (2 at 2.90 and 1 at 2.92 Å) [cuboctahedron]", "Ag2": "10 Ag at 2.89 to 2.92 Å and 2 Au at 2.90 Å [cuboctahedron]", "Au": "10 Ag (8 at 2.90 and 2 at 2.92 Å) and 2 Au at 2.91 Å [cuboctahedron]"}, "lowest_mixture_of_other_formulas": [{"formula": "Ag3Au", "space_group": "Pm-3m", "share_of_atoms": 0.64, "formation_energy_eV_per_atom": -0.059, "structure_is_from": "the Materials Project"}, {"formula": "Ag8Au", "space_group": "I4/mmm", "share_of_atoms": 0.36, "formation_energy_eV_per_atom": -0.03, "structure_is_from": "Alexandria"}], "energy_above_that_mixture_meV_per_atom": 8}, "structure": {"cell": {"a": 9.638, "b": 2.906, "c": 7.099, "beta": 119.4}, "sites": [["Ag", "4i", 0.2006, 0, 0.7984], ["Ag", "4i", 0.4011, 0, 0.6008], ["Au", "2a", 0, 0, 0]], "relaxed_in": "r²SCAN", "before_relaxation": {"source": "a calculated one from the Alexandria database", "space_group": "C2/m", "cell": {"a": 9.744, "b": 2.908, "c": 7.201, "beta": 118.56}, "sites": [["Ag", "4i", 0.2006, 0, 0.7989], ["Ag", "4i", 0.4009, 0, 0.6011], ["Au", "2a", 0, 0, 0]]}}, "notes_on_the_results": {"notes": ["Another structure of this formula, one from Alexandria in space group I4/m, lies 5 meV per atom below the crystal. That structure has a formation energy of −0.046 eV per atom and 17.3 Å³ per atom, and is listed with 5 atoms in its primitive cell. On its own mesh of k-points, that structure's gap is zero in r²SCAN.", "No lower state came from starting with parallel spins."]}, "run_times": {"relaxation_and_ground_state": ["The learned potential PET-MAD, first guess at the structure, which DFT may not use (5 atoms): 10 s on 4 vCPUs (Intel Xeon).", "r²SCAN single point, 5 runs (5 atoms): from 9 s (108 k-points, spin-polarised) to 29 s (1,080 k-points) on 4 vCPUs (AMD EPYC), summing to 87 s.", "r²SCAN relaxation, 2 runs (5 atoms): 10 s (432 k-points, 5 steps) and 17 s (1,080 k-points, 6 steps) on 16 vCPUs (AMD EPYC).", "r²SCAN single point with band energies (5 atoms, 525 k-points, bands at 637 k-points): 11 s on 16 vCPUs (AMD EPYC).", "r²SCAN single point with density of states (5 atoms, 240 k-points, 1,920-point k-mesh for the density of states): 7 s on 16 vCPUs (AMD EPYC).", "r²SCAN+SOC single point with density of states (5 atoms, 240 k-points, 1,920-point k-mesh for the density of states): 22 s on 16 vCPUs (AMD EPYC).", "Together these used 24 vCPU-minutes."]}}